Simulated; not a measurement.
{"step": "CHCHCHCHCH* → CHCHCCHCH* + H*", "face": "NiSi₂(111)", "about": "Part of a network of reactions for the thermal atomic layer deposition of NiSi2 on itself. The slab was cut from the crystal at rev-vdW-DF2's lattice (a = 5.437 Å), and is 10.9 Å thick, with its lowest 50% of atoms held and Si outermost. In rev-vdW-DF2 it had the lowest surface energy of 18 endings of 9 low-index faces that aren't polar, each in its smallest cell, at chemical potentials midway between those of the film's equilibria with its two neighbouring solids. In rev-vdW-DF2's tests of this slab with Cl, CO and an adatom, a finer k-mesh than the energies' moved an energy of adsorption by up to 0.02 eV (2.5%), a wider cell (where the site was the same) by 0.009 eV (1.1%), and more held layers by 0.01 eV (1.2%), where the percentages are of those energies' mean size.", "method": "Plane-wave PAW DFT in our DFT code. rev-vdW-DF2 made the structures and vibrations, from starts that learned potentials proposed, and r²SCAN+rVV10, optB88-vdW and RPBE are single points on those structures. optB88-vdW is close kin to rev-vdW-DF2, so their agreement shows little, and RPBE has no dispersion, so it binds large fragments too weakly. A star marks what is adsorbed. Each fragment is alone in its cell on a clean face, where a film that grows is crowded and rough. Energies are electronic, with no zero-point energy unless they say so. The slab is Ni36Si72, with its lowest 54 atoms held, in a cell of 1.15 nm² by 27.5 Å, with a dipole correction. Its k-mesh is 2×2 shifted for structures and 3×3 shifted for energies, which are extrapolated from a Gaussian smearing of 0.2 eV. Each energy had a search for lower electronic states. rev-vdW-DF2's also tested for a magnet, and the other methods have spin only where it found one. Wavenumbers are with the slab held still, so by the reduced mass the stretch of a bond to one of its atoms is too low, by up to about half where that atom is much the lighter. Reactants and products are each at their lowest found, and apart, from runs that aren't among those timed here. Atoms count as bonded within 1.22 times the sum of their covalent radii plus 0.1 Å, and hollows of different stacking aren't told apart.", "search": "The learned potential PET-MAD began 18 scans and 40 guesses with the bonds half made, and refined the lowest, which it also tried at 24 other places. Another learned potential climbed from 32 copies of the lowest tops. DFT tried 4 of the lowest paths, and a lower one may exist. Moves between sites and conformers are taken to be faster than the step. One calculator jumped between all these structures, which is the likely cause of any warning on its trajectory's energy.", "known_errors": ["Against 15 barriers of small molecules on Ru, Rh, Ir and NiAl, derived from measurements (three are those of functionals that match molecular beams, one of them RPBE), the mean absolute error was 0.41 eV (46% of the mean size) in rev-vdW-DF2, 0.50 (55%) in r²SCAN+rVV10, 0.35 (39%) in optB88-vdW and 0.16 (18%) in RPBE. On average rev-vdW-DF2 put the 7 from the gas 0.56 eV (77%) too low, the 5 splittings on the surface 0.29 eV (31%) too low and the 3 recombinations 0.28 eV (22%) too high. In rev-vdW-DF2, 29 differences between them of over 0.2 eV (0.87 on average) were 58% off, and 86% had the right sign. So rev-vdW-DF2 missed our pass mark (0.2 eV and 25%, with differences under 50% off and 85% right in sign). RPBE met it. Trends between faces are barely tested. No measured case had a halogen, a precursor or a large ligand, or was on Mo or a silicide.", "A random 162 steps were searched again on PET-MAD alone, about three times as hard and from another seed. In rev-vdW-DF2 its top was over 0.1 eV lower (about 14% of a typical barrier) in 24, and that much higher in 11. Only 10 of the lower ones were converged saddles that lead to the products, and those were at most 0.5 eV lower.", "As a test of the program alone, VASP made r²SCAN+rVV10 single points on the same structures for 1099 steps of smaller fragments without spin. Its barriers differed from our DFT code's by a mean 0.004 eV (0.6% of their mean size), and by at most 0.03."], "outcome": "The top is a saddle that was converged on DFT's forces, with a negative curvature along its mode. DFT relaxations from its two sides gave the structures before and after it. Those could stop at 0.05 eV/Å, so either may be a shelf and no true minimum.", "top_above_the_reactants_eV": {"rev-vdW-DF2": 1.03, "r²SCAN+rVV10": 1.12, "optB88-vdW": 1.09, "RPBE": 1.14, "range": "0.11 eV, 10% of their mean size (0.09 eV without RPBE)"}, "reaction_energy_eV": {"rev-vdW-DF2": -0.17, "r²SCAN+rVV10": -0.29, "optB88-vdW": -0.13, "RPBE": -0.05, "range": "0.24 eV, 150% of their mean size (0.16 eV without RPBE)", "signs": "agree"}, "rates": {"about": "By transition-state theory, at kT/h over the highest in free energy of the top and the two sides, with no tunnelling, diffusion or count of equivalent paths. Where two fragments meet, a constant is per site, and is to be multiplied by both coverages. The adsorbate's atoms vibrate harmonically on a rigid slab, with imaginary modes and those under 50 cm⁻¹ raised to that, which understates the entropy of what is loosely bound.", "°C": [200, 300, 400], "forward": {"rev-vdW-DF2_zero_point_change_to_the_top_eV": -0.2, "rev-vdW-DF2_prefactor_over_the_top_at_300_°C_per_s": "6.0e+12", "log10_rate_constant_per_s": {"rev-vdW-DF2": [3.8, 5.4, 6.6], "r²SCAN+rVV10": [2.9, 4.7, 6.0], "optB88-vdW": [3.2, 5.0, 6.2], "RPBE": [2.7, 4.5, 5.8], "range": [1.1, 0.9, 0.8], "range_without_RPBE": [0.9, 0.7, 0.6]}}, "backward": {"rev-vdW-DF2_zero_point_change_to_the_top_eV": -0.08, "rev-vdW-DF2_prefactor_over_the_top_at_300_°C_per_s": "8.0e+12", "log10_rate_constant_per_s": {"rev-vdW-DF2": [0.9, 3.0, 4.5], "r²SCAN+rVV10": [-1.2, 1.3, 3.0], "optB88-vdW": [0.7, 2.9, 4.4], "RPBE": [1.0, 3.1, 4.6], "range": [2.2, 1.8, 1.6], "range_without_RPBE": [2.1, 1.7, 1.5]}}}, "in_rev-vdW-DF2": {"apart": {"CHCHCHCHCH*": "C to 1 Si (×3)", "CHCHCCHCH*": "C to 1 Si (×2); C to 1 Ni and 1 Si", "H*": "H to 1 Si"}, "along_the_path": {"before": {"eV_against_the_top_on_the_structures_mesh": -0.55, "parting_C5–H6_Å": 1.11, "bonded": "C to 1 Si (×3)"}, "top": {"eV_against_the_top_on_the_structures_mesh": 0.0, "parting_C5–H6_Å": 1.62, "bonded": "C to 1 Si (×3); H to 1 Ni and 1 Si"}, "after": {"eV_against_the_top_on_the_structures_mesh": -0.94, "parting_C5–H6_Å": 2.89, "bonded": "C to 1 Si (×2); C to 1 Ni and 1 Si; H to 1 Si"}}, "at_the_top": {"bonds_to_the_slab_Å": {"C1–Si(s)": [1.88], "C5–Si(s)": [1.91], "H6–Si(s)": [1.7], "H6–Ni(s)": [1.78], "C9–Si(s)": [1.89]}, "own_bonds_Å": {"C1–C3": 1.38, "C3–C5": 1.46, "C5–C7": 1.48, "C7–C9": 1.36}, "bader_charge_e": -2.29, "bader_charges_e": {"C1": -0.72, "C3": -0.01, "C5": -0.7, "C7": -0.03, "C9": -0.7}, "work_function_eV": {"clean": 4.74, "with_it": 4.31}, "d_band_centre_of_the_bonded_atoms_when_clean_eV": -2.67, "largest_move_of_a_slab_atom_Å": 0.25, "wavenumbers_cm-1": "709i 118 147 198 284 343 403 449 482 528 568 646 677 691 797 911 924 985 1062 1096 1164 1222 1290 1325 1429 1499 2975 2982 3009 3027", "structure_Å": "C1 0.00 0.00 1.80; H2 0.37 0.66 2.59; C3 -0.95 -0.90 2.21; H4 -1.25 -0.82 3.27; C5 -1.76 -1.88 1.48; H6 -2.71 -0.76 0.79; C7 -2.84 -2.55 2.24; H8 -2.60 -2.71 3.30; C9 -4.07 -2.94 1.82; H10 -4.72 -3.43 2.55; Si(s) 0.74 0.36 0.11; Si(s) -0.98 -2.79 -0.01; Ni(s) -2.90 -1.60 -0.77; Si(s) -3.04 0.69 -0.03; Si(s) -4.77 -2.81 0.07"}}, "run_times": ["a search for a fragment's poses with the learned potential PET-MAD (118 atoms): 1,222 s on 16 vCPUs (AMD EPYC).", "a search for a step's saddles with the learned potential PET-MAD (118 atoms): 1,815 s on 16 vCPUs (AMD EPYC).", "rev-vdW-DF2 search for a saddle and its ends in our DFT code, with the learned potential PET-MAD choosing the steps, 2 runs (118 atoms): 437 to 921 s each on 16 vCPUs (AMD EPYC, Intel Xeon).", "rev-vdW-DF2 relaxation of a slab in our DFT code (108 atoms): 33 s on 16 vCPUs (AMD EPYC).", "rev-vdW-DF2 single point on a slab in our DFT code, with a search for lower electronic states, 3 runs (108 to 118 atoms): 26 to 325 s each on 16 vCPUs (AMD EPYC).", "r²SCAN+rVV10 single point on a slab in our DFT code, with a search for lower electronic states, 2 runs (108 to 118 atoms): 128 to 154 s each on 16 vCPUs (AMD EPYC).", "optB88-vdW single point on a slab in our DFT code, with a search for lower electronic states, 2 runs (108 to 118 atoms): 47 to 83 s each on 16 vCPUs (AMD EPYC).", "RPBE single point on a slab in our DFT code, with a search for lower electronic states, 2 runs (108 to 118 atoms): 45 to 73 s each on 16 vCPUs (AMD EPYC).", "searches for saddles and their ends with a learned potential, and not DFT (118 atoms): 16 s on one shared H100.", "rev-vdW-DF2 force constants of an adsorbate by finite differences in our DFT code, 2 runs (118 atoms): 433 to 565 s each on 16 vCPUs (AMD EPYC)."]}